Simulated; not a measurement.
{"formula": "AgGe4Te5", "space_group": "I4/mmm", "property": "Bader charges", "method": {"name": "r²SCAN+rVV10, with Bader's analysis of the density", "program": "our DFT code", "known_error": "In our tests on over 100 crystals, our DFT code's and VASP's mean charges of an element differed by 0.01 e in the median, and by about 0.3 e at most, in perchlorates, where our DFT code's match a calculation with all the electrons."}, "notes": ["Sites are numbered by element in the order of the structure's list, and are given only where an element's atoms differ by 0.05 e or more.", "A Bader charge is not an oxidation state: in a salt it's usually smaller, and in an alloy it also counts how the atoms share the space.", "Our own script averages the atoms' charges, and gives any maximum of the density on a bond between two like atoms of a non-metal or metalloid to those atoms.", "Electrons between the atoms, as in an electride, count as an atom's unless the density has a maximum there.", "The values leave out spin–orbit coupling."], "structure": {"cell": {"a": 4.152, "c": 29.661}, "sites": [["Ag", "2a", 0, 0, 0], ["Ge", "4e", 0, 0, 0.1983], ["Ge", "4e", 0, 0, 0.4004], ["Te", "2b", 0, 0, 0.5], ["Te", "4e", 0, 0, 0.1009], ["Te", "4e", 0, 0, 0.3002]], "relaxed_in": "r²SCAN+rVV10", "starting_structure": "a calculated one from the Alexandria database"}, "values": {"mean_charges_e": {"Ag": 0.2, "Ge": 0.41, "Te": -0.37}, "charges_of_unlike_sites_e": {"Te1": -0.32, "Te2": -0.37, "Te3": -0.39}, "mean_basin_volumes_Å3": {"Ag": 20.2, "Ge": 19.6, "Te": 31.4}}, "ground_state": {"method": "r²SCAN+rVV10", "program": "our DFT code", "energy_above_hull_meV_per_atom": 40, "magnetic_order": "none"}, "run_times": {"this_property": ["Our DFT code, r²SCAN+rVV10 single point with Bader charges (10 atoms, 400 k-points): 59 s on 4 vCPUs (Intel Xeon)."]}}